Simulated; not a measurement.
{"formula": "RbCl", "space_group": "Fm-3m", "property": "dielectric response", "method": {"name": "r²SCAN perturbation theory for the field, and r²SCAN+rVV10 finite displacements for the vibrations, at 0 K", "program": "dft", "known_error": "In our tests against measurements, in r²SCAN, electronic permittivities of main-group and closed-shell compounds were typically 4% too high (65 crystals), and static ones under 20 were 4% off (85, mostly measured at room temperature)."}, "notes": ["The indices and the reflectance, at normal incidence, hold well below the gap and above the vibrations, and the polarisability is by Clausius and Mossotti's relation.", "The listed frequencies are harmonic, at Γ and transverse, with each degenerate set given once. Stability away from Γ wasn't calculated.", "The remaining notes are on the crystal's structure and ground state.", "The gap of a halide in r²SCAN+rVV10 is typically 25 to 35% too narrow, by our tests."], "structure": {"cell": {"a": 6.547}, "sites": [["Rb", "4a", 0, 0, 0], ["Cl", "4b", 0.5, 0.5, 0.5]], "relaxed_in": "r²SCAN+rVV10", "starting_structure": "a measured one from the Crystallography Open Database"}, "values": {"static_permittivity": 4.57, "electronic_permittivity": 2.28, "ionic_permittivity": 2.29, "refractive_index": 1.51, "principal_refractive_indices": [1.508, 1.508, 1.508], "birefringence": 0.0, "reflectance_below_the_gap": 0.041, "electronic_polarisability_Å3_per_formula_unit": 5.0, "static_permittivity_tensor": [[4.57, 0, 0], [0, 4.57, 0], [0, 0, 4.57]], "electronic_permittivity_tensor": [[2.28, 0, 0], [0, 2.28, 0], [0, 0, 2.28]], "born_charges_e": [{"site": "Rb", "mean": 1.15}, {"site": "Cl", "mean": -1.15}], "infrared_active_frequencies_cm-1": [127], "permittivity_that_each_adds": [2.29], "other_optical_frequencies_cm-1": [], "highest_polar_longitudinal_frequency_cm-1": 179}, "measured": ["The measured highest infrared-active phonon that isn't an LO mode is 118 cm⁻¹, at room temperature, by far-infrared transmission, on a film (Fuller, thesis, 1965).", "The measured static permittivity is 4.91 (quoted by Petousis et al., Scientific Data, 2017).", "The measured electronic permittivity is 2.2 (quoted by Stupka, arXiv:1601.08107, 2016).", "The measured refractive index is 1.494, for visible light, by immersing grains in oil, on a powder (Swanson et al., NBS Circular 539, 1955).", "A measured frequency includes anharmonicity, which a harmonic one leaves out, and a mode that the measurement doesn't see can lie higher.", "A static permittivity can change greatly with temperature where a phonon is soft.", "An index that is measured with visible or near-infrared light lies above its long-wavelength limit, and the more so the nearer the light is to the gap.", "Measured: electronic permittivity 2.18 (298 K).", "Measured: electronic permittivity 2.2.", "Measured: electronic permittivity 2.18 (square of refractive index).", "Measured: refractive index 1.487 (at 750 nm).", "Measured: refractive index 1.49 (rocksalt, single crystal).", "Measured: refractive index 1.4936 (cubic, at 589 nm).", "Measured: static permittivity 4.96 (NaCl structure, 350 K).", "Measured: static permittivity 5 (at 2 MHz).", "Measured: zone-centre LO phonon 176 cm⁻¹ (NaCl structure, 300 K, inelastic neutron scattering).", "Measured: zone-centre LO phonon 173 cm⁻¹ (infrared reflectivity oscillator fit).", "Measured: zone-centre LO phonon 173 cm⁻¹ (NaCl structure, 80 K, inelastic neutron scattering)."], "ground_state": {"method": "r²SCAN+rVV10", "program": "dft", "energy_above_hull_meV_per_atom": 0, "magnetic_order": "none"}, "notes_on_the_results": {"notes": ["The ions' part of the static permittivity comes from the vibration at 127 cm⁻¹, whose kinetic energy is 71% Cl and 29% Rb.", "The structure's symmetry forbids piezoelectricity."]}, "run_times": {"this_property": ["r²SCAN+rVV10 finite-difference Γ-point phonons with their ground state (2 atoms, 5×5×5 k-mesh): 8 s on 4 vCPUs (Intel Xeon).", "r²SCAN DFPT permittivity and Born charges with their ground state (2 atoms, 5×5×5 k-mesh, further k-points of its own for the field's response): 8 s on 4 vCPUs (AMD EPYC).", "Together these used 64 vCPU-seconds."]}}